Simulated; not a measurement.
{"formula": "MgScRhO4", "space_group": "Imma", "property": "relaxed structure and formation energy", "method": {"name": "r²SCAN", "program": "dft", "known_error": "On oxides and halides in our tests, it missed measured formation enthalpies by 0.07 eV per atom and volumes by 1% on average. Its competing phases and elements may have used any of our builds. Put on one zero, their energies agreed within 0.13 meV per atom in nine of ten, but about one magnetic run in fifty ended in another state."}, "notes": ["A learned potential took the relaxation's first steps, and DFT finished it. No distortion of lower symmetry was looked for, except any that an order of spins or orbitals brings, so the crystal may be unstable against one.", "The hull is built from a list of measured and predicted phases of these elements, in the same method. Most of those were relaxed by a learned potential and then loosely by DFT, which in a few left the potential's cell as it was.", "In our tests the cohesive energies of 22 transition metals missed by 0.4 eV per atom on average, and a compound carries its elements' errors in proportion.", "A label such as O1 counts that element's sites, in the structure's order.", "Our list of phases has no other structure of this formula, so none was compared.", "In our tests on compounds of Rh, Ir, Pd, Pt or Au with oxygen or a halogen, the gap in r²SCAN was typically 30 to 50% narrower than HSE06's, which may itself be too wide."], "structure": {"cell": {"a": 6.171, "b": 6.168, "c": 8.376}, "sites": [["Mg", "4e", 0, 0.25, 0.6334], ["Sc", "4c", 0.25, 0.25, 0.25], ["Rh", "4a", 0, 0, 0], ["O", "8h", 0, 0.0215, 0.2471], ["O", "8i", 0.2249, 0.25, 0.9969]], "relaxed_in": "r²SCAN", "before_relaxation": {"source": "a calculated one from the Alexandria database", "space_group": "Imma", "cell": {"a": 6.226, "b": 6.259, "c": 8.445}, "sites": [["Mg", "4e", 0, 0.25, 0.635], ["Sc", "4c", 0.25, 0.25, 0.25], ["Rh", "4a", 0, 0, 0], ["O", "8h", 0, 0.0227, 0.2484], ["O", "8i", 0.225, 0.25, 0.9965]]}}, "values": {"formation_energy_eV_per_atom": -2.541, "energy_above_hull_meV_per_atom": 9, "cohesive_energy_eV_per_atom": 5.76, "band_gap_eV": 1.38, "gap_is_direct": true, "least_direct_gap_eV": 1.38, "density_g_per_cm3": 4.92, "volume_Å3_per_atom": 11.39, "magnetic_order": "none", "dimensions_of_bonding": 3, "is_polar": false, "nearest_neighbours_Å": {"Mg–O": 1.95, "Rh–O": 2.07, "Sc–O": 2.09}, "neighbours": {"Mg": "4 O (2 at 1.95 and 2 at 2.02 Å) [MgO₄ tetrahedron, angles 106 to 118°]", "Sc": "6 O (4 at 2.09 and 2 at 2.13 Å) [ScO₆ octahedron, angles 85 to 95°]", "Rh": "6 O at 2.07 Å [RhO₆ octahedron, angles 84 to 96°]", "O1": "1 Mg at 1.95 Å, 1 Rh at 2.07 Å and 2 Sc at 2.09 Å", "O2": "1 Mg at 2.02 Å, 2 Rh at 2.07 Å and 1 Sc at 2.13 Å"}, "shortest_distances_of_other_pairs_Å": {"Sc–Rh": 3.02, "Rh–Rh": 3.08, "Sc–Sc": 3.09, "Mg–Rh": 3.44, "Mg–Sc": 3.56, "Mg–Mg": 3.65}, "lowest_mixture_of_other_formulas": [{"formula": "MgRh2O4", "space_group": "Fd-3m", "share_of_atoms": 0.5, "formation_energy_eV_per_atom": -1.496, "structure_is_from": "the Materials Project"}, {"formula": "Sc2O3", "space_group": "Ia-3", "share_of_atoms": 0.357, "formation_energy_eV_per_atom": -3.857, "structure_is_from": "the Materials Project"}, {"formula": "MgO", "space_group": "Fm-3m", "share_of_atoms": 0.143, "formation_energy_eV_per_atom": -2.973, "structure_is_from": "the Materials Project"}], "energy_above_that_mixture_meV_per_atom": 9}, "notes_on_the_results": {"notes": ["Through its 4 O, Mg shares corners with 6 Sc and 6 Rh. Through its 6 O, Sc shares edges with 2 Sc and 4 Rh, and corners with 6 Mg. Through its 6 O, Rh shares edges with 4 Sc and 2 Rh, and corners with 6 Mg.", "The formation energy is relative to hcp Mg, hcp Sc (ferromagnetic in r²SCAN, unlike the real metal; the moments lower that metal by about 40 meV per Sc atom), fcc Rh and O₂ molecules.", "No moments survive from a start with parallel spins.", "The band gap is direct, at the zone-boundary point k = (0, 0, 1). Here k is in the reciprocal axes of the conventional cell."]}, "run_times": {"relaxation_and_ground_state": ["The learned potential PET-MAD, first guess at the structure, which DFT may not use (14 atoms): 18 s on 4 vCPUs (AMD EPYC).", "r²SCAN single point, 2 runs (14 atoms): 15 s (4×4×4 k-mesh, spin-polarised) and 17 s (6×6×6 k-mesh) on 4 vCPUs (AMD EPYC).", "r²SCAN relaxation (14 atoms, 4×4×4 k-mesh, 6 steps): 14 s on 4 vCPUs (AMD EPYC).", "r²SCAN single point with band energies, 3 runs (14 atoms, 4×4×4 k-mesh): from 10 s (bands at 14 k-points) to 17 s (bands at 43 k-points) on 4 vCPUs (AMD EPYC), summing to 42 s.", "Together these used 7.1 vCPU-minutes."]}}